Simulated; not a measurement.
{"material": "amorphous SiO₂/largely crystalline HfO₂ with an oxide layer of 75% Sn and 25% Mo", "family": "dipole layers between amorphous silica and largely crystalline hafnia", "design": {"dopant": "Sn", "codopant": "Mo", "share": 25}, "added_cations_1e14_per_cm2": {"Mo": 1.81, "Sn": 5.44}, "method": "Learned potentials made this structure. NEP89 quenched the two films, and PET-MAD relaxed them, and then, with every mass set to 25 u, melted the middle of the stack at 5000 K, held it at 3200 K for 4.5 ps, cooled it to 1400 K in 9 ps and then to 100 K, and relaxed it. r²SCAN at 500 eV (PAW, Γ point, dipole correction) then relaxed it for up to 12 steps, towards 0.12 eV/Å. Atoms tagged 0 stayed where the potentials put them, and those tagged 2 moved as one body. The undoped stacks' and crystalline oxides' values were calculated beforehand in the DFT code, with the same PAW files. A threshold shift is the vacuum step of a blank, which is the same stack with a layer of HfO₂, less this stack's.", "check_against_measurements": "This method missed its check: for six elements, differences between mean shifts were 0.32 V off, where 0.25 was allowed and predicting no change gives 0.44. That supports a large change's direction, and not its size. The other quantities are unchecked. No measured shift was compared for Mo. No measured shift was compared for Sn.", "limits": "There is no silicon channel, gate metal or fixed charge, and the layer was put at the interface by hand. The potentials have no explicit long-range electrostatics. PET-MAD's energies favour large dipoles more than r²SCAN's do, so it probably exaggerates differences between layers. The slab's free faces can set its gap. The melt's height is fixed by an assumed volume for each oxide, which the added thickness mostly repeats.", "note": "This is one small glass. Its step scatters from glass to glass by 0.6 to 1.2 V, depending on the layer, so only the mean of many is a prediction. A state's shares are as the DFT code divides it among the atoms, and another division would give other shares.", "zero_of_the_shifts": "The blank only adds HfO₂ to HfO₂, which should shift nothing, yet its vacuum step lies 0.26 ± 0.05 V from that of the stack with no layer, for an unknown cause. So the zero of these shifts is unsure by about that much, and those from the blank were mostly more negative than the measured ones. This layer's mean shift is negative from the blank and positive from the stack with no layer, so the calculation doesn't show which way it moves a threshold.", "threshold_shift_of_all_cells_V": {"mean": -0.128, "standard_error": 0.074, "cells": 120, "mean_from_the_stack_with_no_layer": 0.146}, "r2SCAN": {"vacuum_step_hafnia_less_silica_eV": 0.367, "slab_gap_eV": 0.518, "highest_filled_state_shares": {"O": 0.96, "Si": 0.0, "Hf": 0.04, "Mo": 0.0, "Sn": 0.0}, "lowest_empty_state_shares": {"O": 0.4, "Si": 0.01, "Hf": 0.02, "Mo": 0.5, "Sn": 0.08}, "threshold_shift_V": -1.79, "largest_force_left_eV_per_angstrom": 0.114, "dopants": {"Mo": {"effective_coordination_number": 3.98, "oxygen_bond_angstrom": 1.803, "share_of_its_oxygens_on_Si": 0.11, "share_of_its_oxygens_on_Hf": 0.56}, "Sn": {"effective_coordination_number": 4.9, "oxygen_bond_angstrom": 2.014, "share_of_its_oxygens_on_Si": 0.2, "share_of_its_oxygens_on_Hf": 0.64}}, "Si_O_Si_bridges": 42, "oxygens_on_one_Si": 12, "O_O_bonds": 0}, "structure_from_the_learned_potentials": {"cell_angstrom": [10.5, 10.5, 30.0], "elements": "O O Si O O O O O O Si Si O Si Si Si O O O Si O O O Si O O O Si Si O O Si O O O Si O Si O O Si O O O O O Si O Si O Si Si O O Si Si Si O O O O O Si O O O O Si Si O O O O Hf Hf O Hf O O Hf O Hf O O Hf Hf O Hf O Hf O O O O O O Hf O O O O O Hf O Hf O O Hf Hf O O Hf O O O O O O O O O Hf O O O O Hf O O Hf Hf Hf O O Hf O Hf Hf O O O O O Hf O Mo O O O O O O O O Sn Sn O O Sn Sn Sn O O O O O O O O Sn Mo", "tags": "10000100011111010100010000011110100100011101110110011100100100010010101011121212111122212122221111112211112121212221212212112212111122222222112211111111111111111111111111", "positions_angstrom": [[5.314, 4.424, 10.362], [2.27, 1.735, 8.566], [4.449, 5.534, 6.368], [8.019, 7.15, 5.376], [8.524, 3.012, 6.6], [0.85, 4.443, 10.573], [5.318, 6.712, 5.628], [0.569, 9.319, 8.816], [6.514, 10.289, 7.866], [2.839, 0.75, 9.754], [1.9, 7.796, 12.02], [5.694, 8.598, 9.815], [10.023, 4.822, 14.918], [1.598, 0.239, 12.402], [6.81, 8.898, 8.684], [9.222, 4.249, 16.159], [5.598, 1.404, 6.003], [8.32, 9.04, 9.318], [6.651, 0.181, 6.268], [6.735, 7.722, 7.574], [9.37, 0.597, 8.02], [6.8, 8.712, 16.622], [8.494, 4.187, 7.713], [1.124, 5.967, 8.491], [9.398, 8.479, 7.067], [2.342, 7.92, 7.345], [1.857, 1.486, 6.978], [9.845, 3.907, 10.316], [4.17, 1.076, 10.662], [2.148, 6.61, 13.079], [9.886, 2.372, 12.978], [7.057, 4.287, 8.413], [4.127, 4.727, 12.824], [2.818, 5.676, 6.274], [5.484, 4.293, 8.758], [6.072, 3.882, 15.252], [4.62, 2.615, 6.501], [8.17, 0.663, 5.831], [8.886, 5.684, 7.297], [4.86, 8.339, 11.176], [3.826, 8.44, 15.803], [5.23, 6.789, 11.611], [1.88, 10.378, 6.746], [3.237, 8.316, 11.215], [3.086, 5.635, 10.443], [1.521, 5.821, 10.052], [4.791, 5.529, 7.964], [3.031, 2.244, 16.5], [8.468, 2.101, 13.632], [1.972, 9.331, 7.98], [1.638, 6.504, 7.025], [8.823, 5.156, 10.638], [1.478, 8.106, 16.927], [4.422, 5.381, 11.315], [9.27, 1.555, 6.696], [6.573, 7.714, 5.954], [1.22, 9.158, 12.62], [0.367, 1.914, 6.419], [4.869, 4.063, 5.769], [9.65, 2.724, 11.394], [4.868, 2.918, 8.102], [9.285, 6.987, 6.414], [3.149, 9.836, 8.972], [3.85, 5.68, 15.267], [9.59, 3.572, 8.741], [6.321, 9.27, 5.481], [4.546, 0.572, 12.202], [9.541, 9.507, 8.323], [1.62, 0.613, 10.824], [3.066, 2.214, 6.181], [0.956, 7.119, 10.854], [0.346, 6.641, 6.023], [4.862, 6.868, 20.083], [8.335, 10.13, 20.333], [4.514, 2.719, 17.063], [3.069, 0.814, 23.087], [2.767, 5.343, 18.231], [8.319, 9.905, 22.608], [3.844, 3.656, 18.978], [6.568, 7.5, 24.621], [1.152, 1.937, 19.696], [7.174, 8.568, 20.027], [7.806, 0.597, 18.567], [3.133, 6.782, 16.974], [10.068, 6.061, 23.098], [3.065, 4.687, 24.572], [8.322, 3.397, 24.194], [8.514, 6.371, 18.613], [4.82, 8.648, 24.192], [6.598, 6.258, 21.013], [1.32, 7.177, 22.806], [4.817, 1.932, 22.801], [4.819, 7.18, 22.803], [3.067, 9.938, 24.555], [6.431, 6.634, 14.888], [6.334, 1.927, 18.005], [4.929, 2.011, 19.524], [0.321, 5.531, 18.229], [7.295, 3.531, 18.323], [10.04, 5.877, 20.948], [10.067, 7.5, 24.621], [3.069, 6.06, 23.098], [2.841, 0.704, 20.936], [8.569, 10.163, 16.849], [5.364, 10.492, 15.279], [10.321, 0.621, 20.803], [6.568, 6.064, 23.095], [9.074, 4.355, 18.153], [10.073, 2.247, 24.615], [9.753, 8.6, 20.901], [8.319, 8.651, 24.193], [9.543, 9.262, 18.435], [8.324, 4.656, 22.615], [1.323, 1.931, 22.796], [1.314, 9.903, 22.608], [3.94, 8.73, 20.272], [6.571, 9.943, 24.564], [2.215, 3.578, 20.228], [4.824, 9.904, 22.609], [10.074, 4.689, 24.572], [1.124, 9.332, 20.574], [3.069, 2.244, 24.621], [1.222, 7.599, 19.517], [10.12, 3.012, 19.158], [4.814, 4.653, 22.616], [4.818, 3.396, 24.196], [7.328, 1.353, 16.246], [6.569, 4.69, 24.566], [4.681, 0.024, 20.407], [2.374, 4.858, 14.157], [1.383, 5.544, 20.079], [8.076, 9.875, 14.667], [8.317, 7.18, 22.804], [10.071, 0.812, 23.088], [6.569, 2.25, 24.617], [1.319, 8.647, 24.193], [6.569, 0.814, 23.089], [3.071, 7.497, 24.624], [10.068, 9.941, 24.563], [8.32, 1.931, 22.801], [4.997, 10.349, 18.118], [6.686, 4.862, 12.855], [1.322, 3.396, 24.194], [1.319, 4.652, 22.613], [5.591, 5.17, 14.307], [2.162, 2.451, 17.886], [0.484, 1.183, 13.107], [5.233, 9.57, 12.169], [5.089, 5.049, 19.288], [2.645, 3.156, 15.209], [0.926, 5.521, 15.337], [0.048, 3.74, 13.735], [2.898, 0.638, 16.166], [8.085, 7.874, 14.666], [6.962, 1.015, 14.32], [9.308, 8.062, 16.177], [6.598, 0.526, 20.99], [1.416, 10.116, 16.942], [8.195, 5.972, 12.239], [8.376, 7.031, 20.543], [3.115, 6.176, 20.924], [3.101, 0.521, 12.974], [4.603, 7.497, 18.02], [9.107, 5.916, 14.067], [5.644, 1.512, 12.927], [10.291, 0.424, 16.287], [7.923, 7.83, 12.658], [1.499, 10.488, 18.881], [10.232, 7.43, 17.951], [5.133, 9.35, 16.609]]}, "structure_after_r2SCAN": {"cell_angstrom": [10.5, 10.5, 30.0], "elements": "O O Si O O O O O O Si Si O Si Si Si O O O Si O O O Si O O O Si Si O O Si O O O Si O Si O O Si O O O O O Si O Si O Si Si O O Si Si Si O O O O O Si O O O O Si Si O O O O Hf Hf O Hf O O Hf O Hf O O Hf Hf O Hf O Hf O O O O O O Hf O O O O O Hf O Hf O O Hf Hf O O Hf O O O O O O O O O Hf O O O O Hf O O Hf Hf Hf O O Hf O Hf Hf O O O O O Hf O Mo O O O O O O O O Sn Sn O O Sn Sn Sn O O O O O O O O Sn Mo", "tags": "10000100011111010100010000011110100100011101110110011100100100010010101011121212111122212122221111112211112121212221212212112212111122222222112211111111111111111111111111", "positions_angstrom": [[5.306, 4.443, 10.341], [2.27, 1.735, 8.566], [4.449, 5.534, 6.368], [8.019, 7.15, 5.376], [8.524, 3.012, 6.6], [0.865, 4.486, 10.578], [5.318, 6.712, 5.628], [0.569, 9.319, 8.816], [6.514, 10.289, 7.866], [2.819, 0.745, 9.746], [1.906, 7.833, 12.002], [5.695, 8.599, 9.806], [10.083, 4.876, 14.818], [1.588, 0.253, 12.389], [6.81, 8.898, 8.684], [9.248, 4.286, 16.024], [5.598, 1.404, 6.003], [8.32, 9.038, 9.311], [6.651, 0.181, 6.268], [6.735, 7.722, 7.574], [9.37, 0.597, 8.02], [6.665, 8.863, 16.264], [8.494, 4.187, 7.713], [1.124, 5.967, 8.491], [9.398, 8.479, 7.067], [2.342, 7.92, 7.345], [1.857, 1.486, 6.978], [9.861, 3.94, 10.308], [4.15, 1.112, 10.601], [2.178, 6.609, 12.995], [9.924, 2.422, 12.93], [7.057, 4.287, 8.413], [4.104, 4.689, 12.706], [2.818, 5.676, 6.274], [5.484, 4.293, 8.758], [6.03, 3.706, 14.974], [4.62, 2.615, 6.501], [8.17, 0.663, 5.831], [8.886, 5.684, 7.297], [4.849, 8.383, 11.171], [3.882, 8.518, 15.363], [5.178, 6.831, 11.608], [1.88, 10.378, 6.746], [3.228, 8.391, 11.198], [3.097, 5.693, 10.366], [1.522, 5.865, 10.051], [4.791, 5.529, 7.964], [3.016, 2.253, 16.326], [8.471, 2.314, 13.551], [1.972, 9.331, 7.98], [1.638, 6.504, 7.025], [8.848, 5.189, 10.641], [1.425, 8.271, 16.571], [4.412, 5.422, 11.262], [9.27, 1.555, 6.696], [6.573, 7.714, 5.954], [1.224, 9.177, 12.63], [0.367, 1.914, 6.419], [4.869, 4.063, 5.769], [9.714, 2.717, 11.332], [4.868, 2.918, 8.102], [9.285, 6.987, 6.414], [3.149, 9.836, 8.972], [3.868, 5.621, 15.086], [9.59, 3.572, 8.741], [6.321, 9.27, 5.481], [4.53, 0.632, 12.136], [9.541, 9.507, 8.323], [1.6, 0.601, 10.802], [3.066, 2.214, 6.181], [0.956, 7.176, 10.821], [0.346, 6.641, 6.023], [4.646, 7.145, 19.756], [8.246, 10.457, 20.107], [4.488, 2.801, 16.82], [2.923, 1.181, 22.752], [2.676, 5.591, 17.899], [8.173, 10.273, 22.274], [3.802, 3.935, 18.638], [6.422, 7.868, 24.287], [1.176, 2.177, 19.517], [7.208, 8.906, 19.529], [7.915, 0.834, 18.286], [3.032, 6.96, 16.594], [9.923, 6.429, 22.764], [2.919, 5.054, 24.237], [8.176, 3.764, 23.86], [8.433, 6.602, 18.272], [4.674, 9.016, 23.858], [6.422, 6.692, 20.67], [1.174, 7.545, 22.471], [4.672, 2.299, 22.467], [4.674, 7.547, 22.469], [2.921, 10.305, 24.22], [6.497, 6.476, 14.888], [6.311, 2.067, 17.875], [4.82, 2.283, 19.273], [0.238, 5.709, 17.937], [7.235, 3.699, 18.164], [9.877, 6.168, 20.612], [9.922, 7.867, 24.286], [2.923, 6.428, 22.764], [2.745, 1.093, 20.647], [8.578, 10.413, 16.549], [5.269, 10.74, 15.07], [10.216, 0.891, 20.484], [6.422, 6.431, 22.761], [9.011, 4.546, 18.004], [9.927, 2.614, 24.28], [9.62, 8.876, 20.58], [8.173, 9.018, 23.859], [9.816, 9.533, 17.99], [8.178, 5.023, 22.281], [1.177, 2.298, 22.462], [1.169, 10.27, 22.273], [3.75, 9.022, 19.992], [6.425, 10.31, 24.23], [2.253, 3.844, 19.953], [4.678, 10.271, 22.274], [9.928, 5.057, 24.238], [0.994, 9.519, 20.295], [2.923, 2.611, 24.287], [1.101, 7.79, 19.225], [10.164, 3.409, 19.117], [4.669, 5.021, 22.281], [4.672, 3.764, 23.862], [7.292, 1.546, 16.074], [6.424, 5.057, 24.232], [4.534, 0.307, 20.117], [2.348, 4.773, 13.988], [1.238, 5.707, 19.816], [7.975, 10.104, 14.398], [8.172, 7.548, 22.47], [9.925, 1.179, 22.754], [6.423, 2.617, 24.283], [1.173, 9.014, 23.858], [6.423, 1.182, 22.755], [2.926, 7.865, 24.29], [9.922, 10.308, 24.229], [8.174, 2.298, 22.467], [5.035, 10.52, 17.907], [6.648, 4.911, 12.706], [1.176, 3.763, 23.86], [1.173, 5.019, 22.279], [5.576, 5.121, 14.198], [2.1, 2.635, 17.636], [0.468, 1.196, 13.076], [5.235, 9.637, 12.13], [5.011, 5.371, 18.905], [2.64, 3.068, 14.964], [1.007, 5.556, 15.224], [0.152, 3.782, 13.638], [2.867, 0.616, 16.128], [7.784, 8.108, 14.595], [6.887, 1.298, 14.177], [9.217, 8.285, 15.897], [6.477, 0.833, 20.62], [1.202, 10.26, 16.822], [8.213, 6.008, 12.248], [8.237, 7.322, 20.181], [2.952, 6.449, 20.608], [3.098, 0.569, 12.922], [4.398, 7.827, 17.705], [9.201, 5.954, 13.949], [5.62, 1.657, 12.727], [10.255, 0.744, 15.968], [7.733, 7.84, 12.622], [1.527, 10.723, 18.693], [10.193, 7.589, 17.634], [4.98, 9.538, 16.344]]}, "run_times": ["melt and quench of 2 cells with the learned potential PET-MAD, 64 runs (170 atoms): 3,435 to 5,877 s each on 4 vCPUs (AMD EPYC, Intel Xeon).", "r²SCAN relaxation, 128 runs (170 atoms): 149 to 1,060 s each on 16 vCPUs (AMD EPYC, Intel Xeon).", "HSE06 single point, 3 runs (170 atoms): 478 to 799 s each on 16 vCPUs (AMD EPYC, Intel Xeon)."]}